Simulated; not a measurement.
{"formula": "Sr3NbN3", "space_group": "P6_3/m", "property": "electric field gradients and quadrupole couplings", "method": {"name": "r²SCAN", "program": "dft", "known_error": "In our tests on 74 crystals, 83 quadrupole couplings of various elements lay typically 10% from the measured ones, and within 25% four times in five, though small ones can be far off."}, "notes": ["The gradients are for atoms at rest. Vzz is the tensor's principal value of largest size. A coupling is the size of eQVzz/h, for the isotope's tabulated quadrupole moment Q (Stone, IAEA, INDC(NDS)-0833, 2021)."], "caution": "Some of these results are doubtful; see the notes after them.", "structure": {"cell": {"a": 7.908, "c": 5.47}, "sites": [["Sr", "6h", 0.3568, 0.1133, 0.25], ["Nb", "2c", "1/3", "2/3", 0.25], ["N", "6h", 0.1317, 0.7386, 0.25]], "relaxed_in": "r²SCAN", "starting_structure": "a calculated one from the Alexandria database"}, "values": {"sites": {"Sr": {"Vzz_1e21_V_per_m2": 9.62, "asymmetry": 0.21, "isotope": "87Sr", "quadrupole_coupling_size_MHz": 71.0, "highest_NQR_line_MHz": 11.8}, "Nb": {"Vzz_1e21_V_per_m2": 29.0, "asymmetry": 0.0, "Vzz_axis": "along c", "isotope": "93Nb", "quadrupole_coupling_size_MHz": 224, "highest_NQR_line_MHz": 37.3}, "N": {"Vzz_1e21_V_per_m2": 3.2, "asymmetry": 0.87, "isotope": "14N", "quadrupole_coupling_size_MHz": 1.58, "highest_NQR_line_MHz": 1.53}}}, "ground_state": {"method": "r²SCAN", "program": "dft", "energy_above_hull_meV_per_atom": 80, "magnetic_order": "none"}, "notes_on_the_results": {"notes": ["By Löwdin's projections, Nb's d orbitals hold 3.79 electrons, and dxy + dx²−y² − (dxz + dyz)/2 − dz² is −0.19, with z along the axis of Vzz. These counts move charge from anions to cations, so they compare only between sites with like neighbours, and to about 0.03 electron. A positive imbalance makes Vzz more positive, but uneven p orbitals, which aren't counted, often outweigh it.", "Where the asymmetry is near 1, Vzz's sign and axis say little.", "The remaining notes are on the crystal's structure and ground state.", "At its size, the gap in r²SCAN is typically 20 to 40% too narrow, by our tests, and can be under half the real one."]}, "run_times": {"this_property": ["r²SCAN single point with electric field gradients (14 atoms, 175 k-points): 11 s on 4 vCPUs (AMD EPYC).", "r²SCAN single point (14 atoms, 175 k-points): 15 s on 4 vCPUs (AMD EPYC).", "Together these used 1.7 vCPU-minutes."]}}